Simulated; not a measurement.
{"material": "amorphous In₆₁Si₂₁Ga₁₁W₇ oxide", "nominal_atomic_percent": {"Ga": 4.06, "In": 22.51, "O": 63.1, "Si": 7.75, "W": 2.58}, "how_its_cells_were_made": "The learned potential PET-MAD-S 1.6 cooled 6 melts of about 98 atoms (starting temperature 3200 to 3900 K) at 70 to 87 K/ps, with its pressure corrected to DFT's, to 45% of their starting temperature, and then to 300 K in a few ps. VASP, in r²SCAN+rVV10 without spin, then relaxed each glass's atoms and volume at 0 K. Springs kept the hot anions from pairing. So fast a quench leaves more disorder than a real glass has, and the composition may really crystallise or unmix.", "cell": "Number 5 of 5. One cell's values scatter about the glass's.", "atoms_in_the_cell": {"Ga": 4, "In": 22, "O": 61, "Si": 8, "W": 2}, "structure": {"method": "A learned potential's quench, last relaxed in r²SCAN+rVV10 by our DFT code.", "cubic_cell_side_angstrom": 10.749, "positions_angstrom": {"Ga": [[0.15, 3.34, 2.73], [4.52, 10.39, 8.15], [9.15, 5.28, 4.13], [5.3, 7.19, 7.91]], "In": [[5.9, 5.57, 3.32], [7.02, 4.25, 6.67], [4.02, 3.44, 4.86], [3.63, 7.73, 1.91], [0.69, 3.97, 6.41], [1.85, 0.81, 5.89], [0.65, 9.46, 2.72], [3.17, 0.24, 10.73], [8.18, 6.0, 0.84], [3.38, 7.22, 5.4], [10.39, 1.3, 8.55], [8.15, 9.25, 2.74], [9.48, 8.95, 10.48], [9.85, 9.79, 5.85], [6.22, 9.65, 0.21], [5.88, 1.86, 2.53], [7.54, 9.98, 8.06], [8.59, 6.95, 7.26], [8.56, 1.23, 0.94], [5.78, 2.47, 9.62], [2.36, 6.27, 8.85], [3.14, 3.67, 1.34]], "O": [[6.81, 2.42, 0.69], [9.79, 1.85, 2.62], [4.23, 6.78, 3.59], [7.91, 10.61, 10.05], [10.31, 7.64, 6.2], [7.64, 8.2, 0.86], [1.73, 10.74, 1.44], [7.74, 8.77, 6.19], [2.52, 2.38, 10.28], [10.56, 1.14, 5.25], [10.2, 3.71, 4.45], [2.2, 0.11, 3.9], [8.71, 8.3, 8.73], [5.41, 7.65, 5.98], [8.57, 5.43, 5.85], [4.26, 9.25, 0.79], [5.72, 9.9, 4.75], [4.52, 6.45, 9.51], [1.68, 8.12, 4.57], [2.83, 9.97, 8.92], [7.41, 3.27, 8.55], [4.67, 3.75, 2.86], [8.2, 0.22, 4.45], [1.43, 5.84, 5.76], [3.9, 1.26, 1.89], [9.14, 0.26, 7.36], [1.1, 7.89, 8.94], [6.04, 0.48, 7.1], [1.65, 4.88, 2.51], [6.88, 0.02, 1.96], [9.99, 3.55, 7.89], [1.78, 2.45, 2.51], [9.88, 9.04, 3.95], [0.29, 10.27, 9.52], [1.28, 5.59, 10.58], [9.72, 10.09, 1.45], [1.58, 1.81, 7.88], [9.47, 2.41, 10.09], [7.54, 2.68, 3.49], [1.54, 7.73, 1.81], [5.5, 4.75, 5.34], [6.1, 5.93, 1.01], [2.21, 2.87, 5.45], [8.82, 5.13, 9.81], [8.15, 2.59, 5.97], [6.74, 6.05, 7.82], [4.66, 3.98, 10.55], [9.98, 7.12, 0.94], [2.11, 4.29, 8.21], [5.67, 8.93, 8.59], [5.05, 0.48, 9.79], [1.03, 9.89, 6.97], [7.87, 5.4, 2.87], [10.1, 4.67, 1.65], [3.77, 10.71, 6.39], [3.47, 7.16, 7.39], [5.07, 1.63, 4.7], [4.18, 2.56, 8.14], [10.54, 6.43, 3.73], [6.97, 7.83, 3.79], [3.57, 5.85, 1.03]], "Si": [[6.49, 8.52, 5.16], [5.21, 0.37, 5.68], [2.67, 2.81, 8.67], [8.92, 3.68, 9.16], [0.54, 7.05, 5.05], [1.31, 9.43, 8.52], [4.85, 5.57, 0.07], [2.43, 0.96, 2.56]], "W": [[0.68, 6.04, 1.42], [8.85, 1.87, 4.49]]}}, "density": {"method": "The volume that VASP's r²SCAN+rVV10 gave after the learned potential's quench.", "known_error": "It was 4% from the measured density (root mean square) in 45 oxide glasses and dense films.", "g_per_cm3": 5.85}, "thermal_conductivity": {"method": "Calculated by the harmonic theory of Allen and Feldman, in r²SCAN+rVV10 without spin, by our plane-wave PAW DFT code. That relaxed the cell's atoms again at its volume, to 0.003 eV/Å, and found its force constants by perturbation theory, at 500 eV and Γ. They were interpolated to 4×4×4 wavevectors, with the long-ranged forces of the Born charges. A mode's diffusivity sums its couplings to the others by the heat flux, and we gave that sum's delta function a Gaussian's standard deviation of 1.1 meV, which is four spacings of the lower half of the modes. The modes have Bose–Einstein statistics, and the structure is frozen at every temperature. Anharmonicity, the long free paths of sound waves, any electrons' heat and a film's interfaces are left out.", "known_error": "It usually reads low, and it failed its check on films. For about 55 bulk oxide glasses at room temperature, it gave a median 0.8 of the measured value, and 0.65 to 1.1 for eight in ten. About a quarter of those were measured as diffusivities, which we multiplied by our own heat capacities. For 19 oxide and nitride films the median was 0.8 too, but that range was 0.5 to 1.6, and it predicted the changes between one laboratory's films no better than assuming none. In–Zn and In–Ga–Zn oxides read 0.45 to 0.75, and no oxide of Hf or Zr could be checked. Other temperatures are nearly unchecked, and the cold values can be much lower still, as Si₃N₄'s was at 100 K.", "at_300_k_w_per_m_k": 0.691, "along_x_y_and_z_at_300_k_w_per_m_k": [0.745, 0.636, 0.691], "by_temperature_w_per_m_k": {"100 K": 0.411, "150 K": 0.528, "200 K": 0.604, "250 K": 0.655, "300 K": 0.691, "400 K": 0.735, "500 K": 0.761, "600 K": 0.776}}, "dielectric_response": {"method": "Perturbation theory in r²SCAN+rVV10 by our DFT code, on a shifted 2×2×2 mesh, with the ions' part from the harmonic modes at Γ. One soft mode can dominate that part in a cell.", "known_error": "These weren't themselves checked against measurements. In 356 oxide cells both constants were a median 2% above those of a method in VASP, whose static constant erred by about 25% against measured oxides. That one was 1.6 to 1.8 times too high for five of nine films with much La or Zr, and only 0.4 to 0.6 of the four highest measured constants, those of Nb₂O₅, SrTa₂O₆, LaLuO₃ and a bismuth borate.", "electronic_dielectric_constant": 3.79, "static_dielectric_constant": 13.3, "mean_born_charges_e": {"Ga": 2.98, "In": 3.33, "O": -2.01, "Si": 3.22, "W": 5.9}}, "notes_on_the_results": {"remarks": ["One melt gave no relaxation. The relaxation stalled."]}, "run_times": ["r²SCAN+rVV10 relaxation, perturbation theory with a field and Allen–Feldman sums in our DFT code (97 atoms): 640 s on 16 vCPUs (AMD EPYC)."]}